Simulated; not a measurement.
{"formula": "AgCuAl2Te4", "space_group": "I-4", "property": "point defect", "of": {"defect": "interstitial Te"}, "method": {"name": "r²SCAN+rVV10 supercell at one k-point, searched from several starting structures in PBEsol, corrected for its size, and set against HSE06's band edges", "program": "VASP 6.6.1, with our DFT code for the band edges and the permittivity, and pydefect 0.10.1 for the correction", "known_error": "This sort of defect wasn't checked systematically, but donors' levels deeper than 0.1 eV were 0.4 eV from measured ones on average, and anion vacancies' 0.6 eV; formation energies were 0.5 eV off for Schottky and Frenkel pairs, nearly all in halides, and a like calculation of neutral oxygen vacancies was 0.8 eV off."}, "notes": ["Charges from +2 to −2 were calculated, in a supercell of 48 atoms whose images lie 11.5 Å apart. There, at one mean-value k-point, away from Γ, VASP relaxed 17 defect structures with PBEsol, and then, with r²SCAN+rVV10, the best at each charge that the defect held. A relaxation stops, often at its first step in the second functional, once it is predicted to gain under 4 meV more in the first or 8 meV in the second, and that gain is counted. One that runs out of steps may have up to 50 meV left. The size correction (after Kumagai and Oba) uses a static permittivity of 9.7 to 9.9 by axis.", "The remaining notes are on the crystal's structure and ground state.", "r²SCAN+rVV10 puts Cu's and Ag's filled d levels too high, so such a compound's gap is typically 0.6 to 1.1 eV too narrow, and can close.", "With spin–orbit coupling a gap in r²SCAN+rVV10 is usually too narrow, so it needn't be nearer the real one than the gap without."], "caution": "Some of these results are doubtful; see the notes after them.", "values": {"host_band_gap_eV": 2.12, "stable_charges": [1, 0, -2], "further_charges_may_be_stable": true, "transition_levels": [{"charges": "+1/0", "above_valence_band_eV": 0.33, "below_conduction_band_eV": 1.79}, {"charges": "0/-2", "above_valence_band_eV": 1.94, "below_conduction_band_eV": 0.19}], "formation_energy_with_fermi_level_at_valence_band_top_eV": {"+2": 2.15, "+1": 1.76, "0": 2.09, "-1": 4.1, "-2": 5.96}, "formation_energy_with_fermi_level_in_mid_gap_eV": 2.09, "growth_for_these_energies": {"favours_the_defect": "most", "chemical_potentials_from_elements_at_0_K_eV": {"Te": 0.0}, "in_equilibrium_with": ["the phases into which the crystal would decompose, in its place", "elemental Te"]}, "opposite_growth": {"chemical_potentials_from_elements_at_0_K_eV": {"Te": -0.45}, "in_equilibrium_with": ["the phases into which the crystal would decompose, in its place", "solid AgAlTe₂ from the Materials Project", "solid Cu₃Al from the Materials Project", "solid CuAl₅Te₈ (structure by analogy)"], "adds_to_formation_energy_eV": 0.45}, "unpaired_electrons": {"+1": 1, "0": 0, "-2": 0}, "capture_of_a_carrier": {"charge_before": 1, "captures": "electron", "zero_phonon_line_eV": 1.79, "relaxation_energy_eV": 0.15, "mean_phonon_energy_meV": 22, "huang_rhys_factor": null, "classical_barrier_to_nonradiative_capture_eV": 4.43, "emission_peak_if_radiative_eV": 1.64, "emission_width_at_300_K_eV": 0.22}}, "structure": {"cell": {"a": 6.16, "c": 12.05}, "sites": [["Ag", "2a", 0, 0, 0], ["Cu", "2c", 0, 0.5, 0.25], ["Al", "2b", 0, 0, 0.5], ["Al", "2d", 0, 0.5, 0.75], ["Te", "8g", 0.2372, 0.2445, 0.3692]], "relaxed_in": "r²SCAN+rVV10", "starting_structure": "a calculated one from the Open Quantum Materials Database"}, "ground_state": {"method": "r²SCAN+rVV10", "program": "our DFT code", "energy_above_hull_meV_per_atom": 7, "magnetic_order": "none"}, "notes_on_the_results": {"notes": ["Aligned by the mean electrostatic potential, HSE06's valence-band top lies 0.43 eV below r²SCAN+rVV10's, and its conduction-band bottom 0.10 eV above r²SCAN+rVV10's, whose gap is 1.60 eV with the supercell's settings. These values leave out spin–orbit coupling, which narrows the ground state's gap by 0.14 eV. Unless it is said below, a deep level stays put while those edges move, so its depth changes by that edge's shift.", "The level (0/−2) takes more than one electron at once, but there the charge −1 lies 0.08 eV higher, so near that a negative U isn't shown.", "At a charge of −2, it has 1 Cu at 2.55 Å, 2 Al at 2.68 to 2.77 Å and 1 Ag at 2.83 Å, and one Te atom has moved 1.3 Å away from it. At a charge of 0, it has 2 Al at 2.51 to 2.93 Å, 1 Te at 2.77 Å and 1 Ag at 3.22 Å, and one Te atom has moved 1.2 Å away from it. At a charge of +1, with one unpaired electron and 62% of the atoms' spin on three Te and one Ag, it has 2 Al at 2.54 to 3.03 Å, 1 Te at 2.77 Å and 1 Ag at 2.91 Å, and one Te atom has moved 1.2 Å away from it.", "At a charge of +2 it or the atoms near it can rearrange, but the best such structure that was found misses being stable by 0.38 eV where it comes nearest: it has 2 Al at 2.61 to 2.99 Å, 1 Ag at 2.73 Å and 1 Te at 2.77 Å, and one Te atom has moved 1.1 Å away from it.", "These energies put the crystal 7 meV per atom above its competing phases of other formulas, which is within the functional's error, so it is taken as level with them, which narrows the chemical potentials' range or fixes them.", "At a charge of +1 the defect can capture an electron from the conduction-band bottom, which frees 1.79 eV. The atoms then move, by 5.9 amu^½ Å in mass-weighted distance, and give 0.15 eV to phonons, so the emission peaks at 1.64 eV. Of that relaxation, 0.03 eV is the correction for the cell's size, mostly for the ions' polarisation beyond it. The motion and its forces are only those within the cell. By the forces that set off that motion, the phonons' mean energy is 22 meV, and so the Huang–Rhys factor is 6.8. That makes the band 0.14 eV wide at half its height in the cold, and 0.22 eV at 300 K. The two states' parabolas cross 4.4 eV up, which is the classical barrier to capture without light. Any error in HSE06's gap passes into these energies. Stiff modes rule the phonons' mean energy, and far softer ones the atoms' motion, so that Huang–Rhys factor can't be trusted. In our tests in GaN, this method's emission peaks were 0.15 to 0.9 eV too low.", "That near the conduction-band bottom, and at so high a charge, (0/−2) may not lie in the gap at all, given the error of the correction for the cell's size.", "The level (+1/0) lies inside r²SCAN's own valence band, and would leave the gap if it moved with that edge to HSE06's. Each charge's spin was chosen in PBEsol, at a k-point that splits degenerate levels, so a higher one may be the true one. Only its likeliest places were calculated, so a lower one may have been missed. Only the nearest neighbours are listed, so longer bonds may be left out."]}, "run_times": {"this_property": ["Our DFT code, r²SCAN single point, 2 runs (8 atoms): 10 s (36 k-points) and 19 s (200 k-points) on 4 vCPUs (AMD EPYC).", "Our DFT code, r²SCAN single point with band energies, 3 runs (8 atoms): from 14 s (36 k-points, bands at 18 k-points) to 20 s (36 k-points, bands at 62 k-points) on 4 vCPUs (AMD EPYC), summing to 48 s.", "Our DFT code, HSE06 single point with band energies (8 atoms, 4×4×4 k-mesh, bands at 2 k-points): 80 s on 16 vCPUs (AMD EPYC).", "Our DFT code, r²SCAN DFPT Γ-point phonons, permittivity and Born charges with their ground state (8 atoms, 75 k-points, 6×6×6 k-mesh for the density and further k-points of its own for the field's response): 62 s on 16 vCPUs (AMD EPYC).", "pydefect, finite-size charge corrections, 22 runs: 2 to 4 s each on 4 vCPUs (AMD EPYC), summing to 53 s.", "Its runs, timed or not, include those on the perfect crystal, and any on an element, but not those behind its hull of competing phases."]}}